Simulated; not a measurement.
{"formula": "Ba3Sr2Si2N6", "space_group": "C2/c", "property": "Seebeck coefficient against doping and temperature", "of": {"carriers": "holes"}, "method": {"name": "Boltzmann equation at a constant relaxation time, on r²SCAN's bands with spin–orbit coupling", "program": "The DFT code and BoltzTraP2 26.3.1", "known_error": "In our only tests with gaps over 1 eV in r²SCAN, on three oxides and TiCoSb, whose gaps reach 2.2 eV, it fell short of all 14 measured coefficients, typically by a third. Our checks add no k-points between the lines that a note describes, so a value can occasionally be off by several times what they show, above all where many bands cross near an edge, as in a supercell."}, "notes": ["Each mass is that of one parabolic band with as many holes and the same conductivity or Seebeck coefficient.", "The values without an axis are for grains of all orientations side by side. In so low a symmetry the axes are the conductivity's principal ones, which are found anew at each doping and temperature.", "While one sign of carrier conducts, the coefficient depends on how the relaxation time changes with energy, and not on its length. The second set of values has scattering in proportion to the density of states, which in doped crystals missed measurements by more, nearly always falling short, and sometimes had the wrong sign.", "The highest power factor is sought among the dopings of 10¹⁷ to 10²¹ per cm³ that give the coefficient the carriers' own sign, and leave the Fermi level within 0.5 eV of the gap.", "Doping only moves the Fermi level in the static crystal's bands, which is crude at 10²¹ per cm³. Phonon drag and polarons are left out, and whether the crystal can be so doped or so heated isn't calculated.", "The remaining notes are on the crystal's structure and ground state.", "The gap in r²SCAN is typically 20 to 30% too narrow, by our tests."], "values": {"net_doping_per_cm3": [1e+18, 1e+19, 1e+20, 1e+21], "seebeck_coefficient_microvolt_per_K": {"300 K": [611, 413, 222, 86], "600 K": [707, 509, 313, 132], "900 K": [751, 553, 356, 163]}, "seebeck_coefficient_with_scattering_by_density_of_states_microvolt_per_K": {"300 K": [562, 364, 169, 7], "600 K": [640, 442, 245, 66], "900 K": [689, 494, 297, 108]}, "seebeck_coefficient_by_axis_microvolt_per_K": {"best conducting": {"300 K": [602, 404, 212, 73], "600 K": [692, 494, 297, 115], "900 K": [735, 537, 340, 146]}, "second": {"300 K": [616, 418, 226, 86], "600 K": [710, 512, 316, 136], "900 K": [756, 559, 361, 169]}, "third": {"300 K": [658, 460, 269, 127], "600 K": [759, 561, 364, 172], "900 K": [790, 592, 394, 195]}}, "conductivity_over_relaxation_time_1e18_per_ohm_m_s": {"300 K": [0.015, 0.15, 1.5, 11], "600 K": [0.011, 0.11, 1.1, 8.6], "900 K": [0.008, 0.08, 0.78, 6.6]}, "conductivity_over_relaxation_time_by_axis_1e18_per_ohm_m_s": {"best conducting": {"300 K": [0.03, 0.3, 2.9, 19], "600 K": [0.02, 0.2, 1.9, 14], "900 K": [0.013, 0.13, 1.3, 10]}, "second": {"300 K": [0.011, 0.11, 1.1, 8.0], "600 K": [0.008, 0.08, 0.78, 6.3], "900 K": [0.0059, 0.059, 0.58, 5.0]}, "third": {"300 K": [0.0048, 0.048, 0.5, 6.1], "600 K": [0.0053, 0.053, 0.54, 5.4], "900 K": [0.0048, 0.048, 0.48, 4.5]}}, "undoped_seebeck_coefficient_microvolt_per_K": {"900 K": -630}, "undoped_seebeck_coefficient_with_scattering_by_density_of_states_microvolt_per_K": {"900 K": -901}, "undoped_seebeck_coefficient_by_axis_microvolt_per_K": {"best conducting": {"900 K": -529}, "second": {"900 K": -708}, "third": {"900 K": -700}}, "undoped_conductivity_over_relaxation_time_1e18_per_ohm_m_s": {"900 K": 0.00028}, "undoped_conductivity_over_relaxation_time_by_axis_1e18_per_ohm_m_s": {"best conducting": {"900 K": 0.00036}, "second": {"900 K": 0.00027}, "third": {"900 K": 0.00021}}, "undoped_carriers_of_each_sign_per_cm3": {"900 K": 6000000000000000.0}, "fermi_level_below_the_valence_band_top_eV": {"300 K": [-0.12, -0.06, 0.0, 0.11], "600 K": [-0.31, -0.19, -0.07, 0.08], "900 K": [-0.52, -0.35, -0.16, 0.03]}, "conductivity_mass_in_electron_masses": {"300 K": [1.9, 1.9, 1.9, 2.5], "600 K": [2.6, 2.6, 2.6, 3.3], "900 K": [3.5, 3.5, 3.6, 4.2]}, "seebeck_mass_in_electron_masses": {"300 K": [2.5, 2.5, 2.5, 3.0], "600 K": [2.6, 2.6, 2.6, 2.6], "900 K": [2.5, 2.5, 2.5, 2.3]}, "highest_power_factor_over_relaxation_time_1e10_W_per_m_K2_s": {"300 K": 8.7, "600 K": 16, "900 K": 18}, "doping_at_that_power_factor_per_cm3": {"300 K": 4e+20, "600 K": 6e+20, "900 K": 7e+20}, "seebeck_coefficient_at_that_power_factor_microvolt_per_K": {"300 K": 121, "600 K": 175, "900 K": 188}, "gap_of_these_bands_eV": 1.64}, "structure": {"cell": {"a": 10.289, "b": 6.895, "c": 13.564, "beta": 100.5}, "sites": [["Ba", "4e", 0, 0.1032, 0.25], ["Ba", "8f", 0.0576, 0.2336, 0.9918], ["Sr", "8f", 0.1548, 0.4377, 0.7128], ["Si", "8f", 0.2235, 0.3561, 0.4241], ["N", "8f", 0.0683, 0.4482, 0.3744], ["N", "8f", 0.1601, 0.0841, 0.6509], ["N", "8f", 0.2168, 0.0943, 0.4447]], "relaxed_in": "r²SCAN", "starting_structure": "a guess, made by putting other elements into another crystal's structure, and relaxing or resizing it with learned potentials"}, "ground_state": {"method": "r²SCAN", "program": "dft", "energy_above_hull_meV_per_atom": 0, "magnetic_order": "none"}, "notes_on_the_results": {"notes": ["The bands have a gap of 1.64 eV, against a gap of 1.64 eV without spin–orbit coupling.", "The sums count the calculated bands' states within 1.2 eV of the band edges, with BoltzTraP2's limit on the Fermi function's argument (fd._FD_XMAX) set to 60. For the second set, our script finds the mean squared velocity at each energy in bins of 0.005 meV, on up to eight randomly shifted k-meshes.", "BoltzTraP2 interpolated the bands from 1,061 k-points that symmetry leaves distinct, and misses further points near the edges by about 1 meV. The crystal's lattice planes lie up to 13.3 Å apart, so each k-point near a band edge was put on a line of 16 across the zone, at right angles to those planes. As a check, the sums were repeated with lines of half as many, and with a Fourier series that is smoother from one line to the next, each time with other random shifts. That changes the given tables of Seebeck coefficients and conductivities by 2% or less, with a coefficient's size taken as at least 86 μV/K and at most 500.", "The undoped values hang on the gap, and the coefficient above all on the assumption that electrons and holes have the same relaxation time. At 900 K they hold only for a perfect crystal, since a real one's defects can outnumber so few carriers. At 300 and 600 K so few carriers cross the gap that they aren't given."]}, "run_times": {"this_property": ["r²SCAN+SOC single point with band energies, 3 runs (26 atoms, 24 k-points): from 14 s (bands at 5 k-points) to 68 s (bands at 91 k-points) on 16 vCPUs, summing to 2.2 min.", "r²SCAN+SOC single point with band energies, 5 runs (26 atoms, 24 k-points, bands at 196 k-points): 2.1 to 5.7 min each on 16 vCPUs (Intel Xeon), summing to 19 min.", "BoltzTraP2, band interpolation and Boltzmann transport, 3 runs (26 atoms, 19 bands): from 17 s (537 irreducible k-points) to 33 s (1,061 irreducible k-points) on 4 vCPUs (AMD EPYC), summing to 77 s.", "Together these used 5.8 vCPU-hours."]}}